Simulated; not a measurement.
{"series": "Guests making the same hops into vacancies of amorphous Co₅₅W₄₅: hop 3, between sites of W", "what_changes": "the guest", "about": "These values are gathered from the members' own records, and the series may have further members that aren't given here. A pair of members is compared in the methods that have both. The methods disagree on it if two put it in opposite orders, each by more than any stated margin, and it's otherwise too close to tell if one is within that margin. Signs are counted likewise. A percentage is null where the mean size is within the margin. Agreement between methods doesn't show that they're right.", "quantities": [{"quantity": "the energy of putting the guest on that site, against both elements, in eV", "methods_and_checks": ["Plane-wave PAW DFT, on paths that a learned potential proposed, in cells of 100 to 120 atoms that learned potentials quenched. The other methods are single points on them, and PBEsol's and RPBE's are scaled to their own volumes. This missed its check. In 14 cases in glasses of metals alone, changes between guests in the main method's mean activation over the host's own atom were set against those in measured activation energies of diffusion (Hahn et al., 1987; Dörner and Mehrer, 1991; Sharma et al., 1994; Faupel et al., 2003). They were off by a mean of 0.28 eV, or 99% of their measured size, and 3 of the 6 over 0.3 eV had the right sign. No barrier, binding, substitution energy or vacancy's energy was checked by itself. Sites differ, and one guest's barriers in one host scatter by a median 60% of their mean."], "members": [{"member": "Li"}, {"member": "Be"}, {"member": "B"}, {"member": "Na"}, {"member": "Mg"}, {"member": "Al"}, {"member": "Si"}, {"member": "P"}, {"member": "K"}, {"member": "Ti"}, {"member": "V"}, {"member": "Cr"}, {"member": "Mn"}, {"member": "Fe"}, {"member": "Co"}, {"member": "Ni"}, {"member": "Cu"}, {"member": "Zn"}, {"member": "Ga"}, {"member": "Ge"}, {"member": "Y"}, {"member": "Zr"}, {"member": "Nb"}, {"member": "Mo"}, {"member": "Ru"}, {"member": "Rh"}, {"member": "Pd"}, {"member": "Ag"}, {"member": "In"}, {"member": "Sn"}, {"member": "Sb"}, {"member": "La"}, {"member": "Hf"}, {"member": "Ta"}, {"member": "Re"}, {"member": "Ir"}, {"member": "Pt"}, {"member": "Au"}, {"member": "Bi"}]}, {"quantity": "the guest's binding to the vacancy, positive where they attract, in eV", "methods_and_checks": ["Plane-wave PAW DFT, on paths that a learned potential proposed, in cells of 100 to 120 atoms that learned potentials quenched. The other methods are single points on them, and PBEsol's and RPBE's are scaled to their own volumes. This missed its check. In 14 cases in glasses of metals alone, changes between guests in the main method's mean activation over the host's own atom were set against those in measured activation energies of diffusion (Hahn et al., 1987; Dörner and Mehrer, 1991; Sharma et al., 1994; Faupel et al., 2003). They were off by a mean of 0.28 eV, or 99% of their measured size, and 3 of the 6 over 0.3 eV had the right sign. No barrier, binding, substitution energy or vacancy's energy was checked by itself. Sites differ, and one guest's barriers in one host scatter by a median 60% of their mean."], "members": [{"member": "Li"}, {"member": "Be"}, {"member": "B"}, {"member": "Na"}, {"member": "Mg"}, {"member": "Al"}, {"member": "Si"}, {"member": "P"}, {"member": "K"}, {"member": "Ti"}, {"member": "V"}, {"member": "Cr"}, {"member": "Mn"}, {"member": "Fe"}, {"member": "Co"}, {"member": "Ni"}, {"member": "Cu"}, {"member": "Zn"}, {"member": "Ga"}, {"member": "Ge"}, {"member": "Y"}, {"member": "Zr"}, {"member": "Nb"}, {"member": "Mo"}, {"member": "Ru"}, {"member": "Rh"}, {"member": "Pd"}, {"member": "Ag"}, {"member": "In"}, {"member": "Sn"}, {"member": "Sb"}, {"member": "La"}, {"member": "Hf"}, {"member": "Ta"}, {"member": "Re"}, {"member": "Ir"}, {"member": "Pt"}, {"member": "Au"}, {"member": "Bi"}]}, {"quantity": "the hop's barrier, in eV", "methods_and_checks": ["Plane-wave PAW DFT, on paths that a learned potential proposed, in cells of 100 to 120 atoms that learned potentials quenched. The other methods are single points on them, and PBEsol's and RPBE's are scaled to their own volumes. This missed its check. In 14 cases in glasses of metals alone, changes between guests in the main method's mean activation over the host's own atom were set against those in measured activation energies of diffusion (Hahn et al., 1987; Dörner and Mehrer, 1991; Sharma et al., 1994; Faupel et al., 2003). They were off by a mean of 0.28 eV, or 99% of their measured size, and 3 of the 6 over 0.3 eV had the right sign. No barrier, binding, substitution energy or vacancy's energy was checked by itself. Sites differ, and one guest's barriers in one host scatter by a median 60% of their mean."], "members": [{"member": "Li"}, {"member": "Be"}, {"member": "B"}, {"member": "Na"}, {"member": "Mg"}, {"member": "Al"}, {"member": "Si"}, {"member": "P"}, {"member": "K"}, {"member": "Ti"}, {"member": "V"}, {"member": "Cr"}, {"member": "Mn"}, {"member": "Fe"}, {"member": "Co"}, {"member": "Ni"}, {"member": "Cu"}, {"member": "Zn"}, {"member": "Ga"}, {"member": "Ge"}, {"member": "Y"}, {"member": "Zr"}, {"member": "Nb"}, {"member": "Mo"}, {"member": "Ru"}, {"member": "Rh"}, {"member": "Pd"}, {"member": "Ag"}, {"member": "In"}, {"member": "Sn"}, {"member": "Sb"}, {"member": "La"}, {"member": "Hf"}, {"member": "Ta"}, {"member": "W"}, {"member": "Re"}, {"member": "Ir"}, {"member": "Pt"}, {"member": "Au"}, {"member": "Bi"}]}, {"quantity": "the energy of forming the vacancy beside the guest and making the hop, over that for the host's own atom, in eV", "methods_and_checks": ["Plane-wave PAW DFT, on paths that a learned potential proposed, in cells of 100 to 120 atoms that learned potentials quenched. The other methods are single points on them, and PBEsol's and RPBE's are scaled to their own volumes. This missed its check. In 14 cases in glasses of metals alone, changes between guests in the main method's mean activation over the host's own atom were set against those in measured activation energies of diffusion (Hahn et al., 1987; Dörner and Mehrer, 1991; Sharma et al., 1994; Faupel et al., 2003). They were off by a mean of 0.28 eV, or 99% of their measured size, and 3 of the 6 over 0.3 eV had the right sign. No barrier, binding, substitution energy or vacancy's energy was checked by itself. Sites differ, and one guest's barriers in one host scatter by a median 60% of their mean."], "members": [{"member": "Li"}, {"member": "Be"}, {"member": "B"}, {"member": "Na"}, {"member": "Mg"}, {"member": "Al"}, {"member": "Si"}, {"member": "P"}, {"member": "K"}, {"member": "Ti"}, {"member": "V"}, {"member": "Cr"}, {"member": "Mn"}, {"member": "Fe"}, {"member": "Co"}, {"member": "Ni"}, {"member": "Cu"}, {"member": "Zn"}, {"member": "Ga"}, {"member": "Ge"}, {"member": "Y"}, {"member": "Zr"}, {"member": "Nb"}, {"member": "Mo"}, {"member": "Ru"}, {"member": "Rh"}, {"member": "Pd"}, {"member": "Ag"}, {"member": "In"}, {"member": "Sn"}, {"member": "Sb"}, {"member": "La"}, {"member": "Hf"}, {"member": "Ta"}, {"member": "Re"}, {"member": "Ir"}, {"member": "Pt"}, {"member": "Au"}, {"member": "Bi"}]}]}